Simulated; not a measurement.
{"formula": "CaNiPdO4", "space_group": "Imma", "property": "orbital make-up of the electronic states", "method": {"name": "r²SCAN+U (U = 2.4 eV on Ni), with Löwdin's projections of the states", "program": "our DFT code", "known_error": "In our tests on eleven compounds of Cr to Ni, VASP's U, which acts on other orbitals than our DFT code's, gave the d states 1 to 9 points more of the valence edge, in one made the lowest empty state another band's, and moved the d states' centre up by up to 0.4 eV and the anion's p down by up to 0.6 in the five where those were compared, while another choice of orbitals often changes a share by 10 to 60% of itself."}, "notes": ["Our DFT code projects the states on free atoms' orbitals, made orthogonal by Löwdin's method, and our own script averages over energy, so counts and shares are approximate.", "A shell's centre is the mean energy of the middle 80% of its filled states, over all its element's atoms, and its marks are the means around their 10% and 90% points. Its count includes its share of the bonds, so a formally empty shell has one too.", "What a shell has below the lowest energy that is counted, as in the 2s bands of N, O and F, is left out, so its count can be short.", "Energies are from the valence-band top, and states are counted down to −12 eV. A shell may have gaps between its marks, so its centre is a mean and needn't be a level. Weight in a distant band can pull a mark far out, and the centre too.", "The U lowers the filled states of the shell that it acts on and raises the empty ones, so these figures depend on its size.", "The shares of the highest filled and the lowest empty state are means over any states that are degenerate with them. Those within 0.3 eV can differ, since a flatter band nearby can outweigh that state.", "The rest of the states lies in shells that aren't named, such as most elements' outer s, or in no orbital, as between the atoms. Most metals' empty p shells aren't projected on, so their neighbours' counts and shares take in part of that weight.", "The empty d shell of Ca is projected on for the shares, and not for the counts.", "The d shell of Ca is wide enough to take in part of the neighbours' states, so its weight in the filled states can be too high.", "The remaining notes are on the crystal's structure and ground state.", "In our tests on oxides of divalent Mn or Ni, the gap in r²SCAN with a U was mostly too narrow, by up to 1.8 eV.", "r²SCAN+U can choose the wrong magnetic order, or give one to a crystal that really has none."], "structure": {"cell": {"a": 6.092, "b": 6.129, "c": 9.197}, "sites": [["Ca", "4e", 0, 0.25, 0.6368], ["Ni", "4c", 0.25, 0.25, 0.25], ["Pd", "4a", 0, 0, 0], ["O", "8h", 0, 0.0265, 0.2183], ["O", "8i", 0.2149, 0.25, 0.0161]], "relaxed_in": "r²SCAN+U (U = 2.4 eV on Ni)", "starting_structure": "a calculated one from the Alexandria database"}, "values": {"filled_shells": {"Ni 3d": {"electrons_per_atom": 8.2, "centre_eV": -3.01, "lower_mark_eV": -5.5, "upper_mark_eV": -1.3}, "Pd 4d": {"electrons_per_atom": 7.9, "centre_eV": -4.43, "lower_mark_eV": -6.7, "upper_mark_eV": -1.6}, "O 2p": {"electrons_per_atom": 5.1, "centre_eV": -3.52, "lower_mark_eV": -6.3, "upper_mark_eV": -1.3}}, "shares_within_0.3_eV_of_the_valence_band_top_percent": {"O 2p": 69, "Ni 3d": 21, "Pd 4d": 6, "Ca 3d": 2, "the rest": 2}, "shares_within_0.3_eV_of_the_conduction_band_bottom_percent": {"Pd 4d": 44, "O 2p": 41, "Ca 3d": 4, "Ni 3d": 1, "the rest": 10}, "shares_of_the_highest_filled_state_percent": {"O 2p": 71, "Ni 3d": 20, "Pd 4d": 6, "Ca 3d": 1, "the rest": 1}, "shares_of_the_lowest_empty_state_percent": {"Pd 4d": 43, "O 2p": 30, "Ca 3d": 5, "the rest": 22}}, "ground_state": {"method": "r²SCAN+U", "program": "our DFT code", "energy_above_hull_meV_per_atom": 66, "magnetic_order": "antiferromagnetic"}, "run_times": {"this_property": ["Our DFT code, r²SCAN+U single point with density of states, 2 runs (28 atoms, 100 k-points, 486-point k-mesh for the density of states, spin-polarised): 2.0 to 2.3 min each on 16 vCPUs (AMD EPYC).", "Of these, the runs added for the analysis of the shells (methods run: r²SCAN+U) used 37 vCPU-minutes.", "Of these, the runs added for the analysis of the band edges (methods run: r²SCAN+U) used 33 vCPU-minutes.", "A calculation may also rest on runs that weren't added for it."]}}